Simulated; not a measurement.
{"formula": "CsLa2AgSe4", "space_group": "Cmcm", "property": "effective masses", "method": {"name": "r²SCAN+rVV10 without spin–orbit coupling or phonons, as the bare bands' conductivity masses, averaged over each edge's carriers at 300 K", "program": "The DFT code and BoltzTraP2 26.3.1", "known_error": "In our tests against HSE06 with spin–orbit coupling, r²SCAN's mean masses were 8% off for the electrons of 12 semiconductors and 13% off for the holes of nine, which were mostly too light."}, "notes": ["A carrier's mass is the harmonic mean over directions.", "The distance to the next band is the least at one k-point, among the states within 0.1 eV of the edge.", "Coordinates of k are in the reciprocal axes of the conventional cell.", "The remaining notes are on the crystal's structure and ground state.", "r²SCAN+rVV10 puts Cu's and Ag's filled d levels too high, so such a compound's gap is typically 0.6 to 1.1 eV too narrow, and can close."], "structure": {"cell": {"a": 4.409, "b": 14.926, "c": 15.13}, "sites": [["Cs", "4c", 0, 0.1133, 0.25], ["Ag", "4c", 0, 0.8375, 0.25], ["La", "8f", 0, 0.3674, 0.0633], ["Se", "4a", 0, 0, 0], ["Se", "4c", 0, 0.4338, 0.25], ["Se", "8f", 0, 0.2612, 0.6048]], "relaxed_in": "r²SCAN+rVV10", "starting_structure": "a calculated one, made by putting other elements into a structure from the Materials Project or the Crystallography Open Database and relaxing it with the learned potential PET-OMat"}, "values": {"electron_mass_mₑ": 0.86, "electron_masses_by_direction_mₑ": {"along a": 0.43, "along b": 1.2, "along c": 3.0}, "electron_density_of_states_mass_mₑ": 1.1, "effective_density_of_conduction_states_at_300_K_per_cm3": 2.9e+19, "conduction_bottom_at": "zone-boundary point k = (0, 1, 0)", "distance_to_the_next_conduction_band_eV": 0.0, "hole_mass_mₑ": 1.5, "hole_masses_by_direction_mₑ": {"along a": 0.77, "along c": 2.2, "along b": 3.7}, "hole_density_of_states_mass_mₑ": 2.5, "effective_density_of_valence_states_at_300_K_per_cm3": 9.7e+19, "valence_top_at": "Γ", "distance_to_the_next_valence_band_eV": 0.0}, "ground_state": {"method": "r²SCAN+rVV10", "program": "dft", "energy_above_hull_meV_per_atom": 0, "magnetic_order": "none"}, "run_times": {"this_property": ["r²SCAN+rVV10 single point with band energies, 6 runs (16 atoms, 24 k-points): from 18 s (bands at 49 k-points) to 1.9 min (bands at 320 k-points) on 16 vCPUs (Intel Xeon), summing to 6.6 min.", "BoltzTraP2, band interpolation and Boltzmann transport (16 atoms, 7 bands, 466 irreducible k-points): 16 s on 4 vCPUs (Intel Xeon).", "Together these used 1.8 vCPU-hours."]}}